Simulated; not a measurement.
{"step": "Me-amd* → CH3NC(CH3)NCH2* + H*", "abbreviations": {"Me-amd": "N,N'-dimethylacetamidinate, C4H9N2"}, "face": "IrAl(110)", "about": "Part of a network of reactions for the thermal atomic layer deposition of IrAl on itself. The slab was cut from the crystal at rev-vdW-DF2's lattice (a = 3.006 Å), and is 6.5 Å thick, with its lowest 50% of atoms held and Al and Ir outermost. In rev-vdW-DF2 it had the lowest surface energy, by only 1 to 3%, of 8 endings of 5 low-index faces that aren't polar, each in its smallest cell, at chemical potentials midway between those of the film's equilibria with its two neighbouring solids. In rev-vdW-DF2's tests of this slab with Cl, CO and an adatom, a finer k-mesh than the energies' moved an energy of adsorption by up to 0.04 eV (2.2%), a wider cell (where the site was the same) by 0.02 eV (1.0%), and more held layers by 0.08 eV (4.1%), where the percentages are of those energies' mean size.", "method": "Plane-wave PAW DFT in our DFT code. rev-vdW-DF2 made the structures and vibrations, from starts that learned potentials proposed, and r²SCAN+rVV10, optB88-vdW and RPBE are single points on those structures. optB88-vdW is close kin to rev-vdW-DF2, so their agreement shows little, and RPBE has no dispersion, so it binds large fragments too weakly. A star marks what is adsorbed. Each fragment is alone in its cell on a clean face, where a film that grows is crowded and rough. Energies are electronic, with no zero-point energy unless they say so. The slab is Al32Ir32, with its lowest 32 atoms held, in a cell of 1.02 nm² by 25 Å, with a dipole correction. Its k-mesh is 2×2 shifted for structures and 3×3 for energies, which are extrapolated from a Gaussian smearing of 0.2 eV. Each energy had a search for lower electronic states. rev-vdW-DF2's also tested for a magnet, and the other methods have spin only where it found one. Wavenumbers are with the slab held still, so by the reduced mass the stretch of a bond to one of its atoms is too low, by up to about half where that atom is much the lighter. Reactants and products are each at their lowest found, and apart, from runs that aren't among those timed here. Atoms count as bonded within 1.22 times the sum of their covalent radii plus 0.1 Å, and hollows of different stacking aren't told apart.", "search": "The learned potential PET-MAD began 18 scans and 40 guesses with the bonds half made, and refined the lowest, which it also tried at 24 other places. Another learned potential climbed from 32 copies of the lowest tops. DFT tried 2 of the lowest paths, and a lower one may exist. Moves between sites and conformers are taken to be faster than the step. One calculator jumped between all these structures, which is the likely cause of any warning on its trajectory's energy.", "known_errors": ["Against 15 barriers of small molecules on Ru, Rh, Ir and NiAl, derived from measurements (three are those of functionals that match molecular beams, one of them RPBE), the mean absolute error was 0.41 eV (46% of the mean size) in rev-vdW-DF2, 0.50 (55%) in r²SCAN+rVV10, 0.35 (39%) in optB88-vdW and 0.16 (18%) in RPBE. On average rev-vdW-DF2 put the 7 from the gas 0.56 eV (77%) too low, the 5 splittings on the surface 0.29 eV (31%) too low and the 3 recombinations 0.28 eV (22%) too high. In rev-vdW-DF2, 29 differences between them of over 0.2 eV (0.87 on average) were 58% off, and 86% had the right sign. So rev-vdW-DF2 missed our pass mark (0.2 eV and 25%, with differences under 50% off and 85% right in sign). RPBE met it. Trends between faces are barely tested. No measured case had a halogen, a precursor or a large ligand, or was on Mo or a silicide.", "A random 162 steps were searched again on PET-MAD alone, about three times as hard and from another seed. In rev-vdW-DF2 its top was over 0.1 eV lower (about 14% of a typical barrier) in 24, and that much higher in 11. Only 10 of the lower ones were converged saddles that lead to the products, and those were at most 0.5 eV lower.", "As a test of the program alone, VASP made r²SCAN+rVV10 single points on the same structures for 1099 steps of smaller fragments without spin. Its barriers differed from our DFT code's by a mean 0.004 eV (0.6% of their mean size), and by at most 0.03."], "outcome": "The top is a saddle that was converged on DFT's forces, with a negative curvature along its mode. DFT relaxations from its two sides gave the structures before and after it. Those could stop at 0.05 eV/Å, so either may be a shelf and no true minimum.", "top_above_the_reactants_eV": {"rev-vdW-DF2": 0.67, "r²SCAN+rVV10": 0.64, "optB88-vdW": 0.69, "RPBE": 0.83, "range": "0.19 eV, 27% of their mean size (0.05 eV without RPBE)"}, "reaction_energy_eV": {"rev-vdW-DF2": -0.42, "r²SCAN+rVV10": -0.45, "optB88-vdW": -0.41, "RPBE": -0.24, "range": "0.21 eV, 55% of their mean size (0.04 eV without RPBE)", "signs": "agree"}, "rates": {"about": "By transition-state theory, at kT/h over the highest in free energy of the top and the two sides, with no tunnelling, diffusion or count of equivalent paths. Where two fragments meet, a constant is per site, and is to be multiplied by both coverages. The adsorbate's atoms vibrate harmonically on a rigid slab, with imaginary modes and those under 50 cm⁻¹ raised to that, which understates the entropy of what is loosely bound.", "°C": [200, 300, 400], "forward": {"rev-vdW-DF2_zero_point_change_to_the_top_eV": -0.15, "rev-vdW-DF2_prefactor_over_the_top_at_300_°C_per_s": "4.0e+12", "log10_rate_constant_per_s": {"rev-vdW-DF2": [7.1, 8.1, 8.8], "r²SCAN+rVV10": [7.3, 8.3, 9.0], "optB88-vdW": [6.8, 7.9, 8.6], "RPBE": [5.4, 6.7, 7.6], "range": [1.9, 1.6, 1.4], "range_without_RPBE": [0.5, 0.4, 0.4]}}, "backward": {"rev-vdW-DF2_zero_point_change_to_the_top_eV": 0.0, "rev-vdW-DF2_prefactor_over_the_top_at_300_°C_per_s": "3.2e+12", "log10_rate_constant_per_s": {"rev-vdW-DF2": [0.9, 3.0, 4.4], "r²SCAN+rVV10": [0.8, 2.9, 4.3], "optB88-vdW": [0.7, 2.7, 4.2], "RPBE": [1.1, 3.1, 4.5], "range": [0.4, 0.4, 0.3], "range_without_RPBE": [0.2, 0.3, 0.2]}}}, "in_rev-vdW-DF2": {"apart": {"Me-amd*": "N to 1 Ir (×2)", "CH3NC(CH3)NCH2*": "C to 1 Ir; N to 1 Al and 1 Ir; N to 1 Al", "H*": "H to 1 Ir"}, "along_the_path": {"before": {"eV_against_the_top_on_the_structures_mesh": -0.67, "parting_C12–H15_Å": 1.1, "bonded": "N to 1 Al; N to 1 Ir"}, "top": {"eV_against_the_top_on_the_structures_mesh": 0.0, "parting_C12–H15_Å": 1.4, "bonded": "N to 1 Al; N to 1 Al and 1 Ir; C to 1 Ir; H to 1 Ir"}, "after": {"eV_against_the_top_on_the_structures_mesh": -0.66, "parting_C12–H15_Å": 2.29, "bonded": "N to 1 Al; N to 1 Al and 1 Ir; C to 1 Ir; H to 1 Al and 1 Ir"}}, "at_the_top": {"bonds_to_the_slab_Å": {"N5–Al(s)": [1.99], "N11–Al(s)": [2.08], "N11–Ir(s)": [2.23], "C12–Ir(s)": [2.35], "H15–Ir(s)": [1.66]}, "own_bonds_Å": {"C1–N5": 1.46, "N5–C6": 1.3, "C6–C7": 1.5, "C6–N11": 1.39, "N11–C12": 1.47, "C12–H15": 1.4}, "bader_charge_e": -0.8, "bader_charges_e": {"C1": 0.32, "N5": -1.34, "C6": 1.0, "C7": 0.02, "N11": -1.22, "C12": 0.19}, "work_function_eV": {"clean": 5.22, "with_it": 3.64}, "d_band_centre_of_the_bonded_atoms_when_clean_eV": -1.69, "largest_move_of_a_slab_atom_Å": 0.18, "wavenumbers_cm-1": "720i 47 97 119 150 156 182 236 243 287 331 377 417 508 554 568 693 834 859 950 1002 1007 1083 1125 1128 1158 1213 1290 1351 1383 1410 1418 1425 1435 1456 1571 1986 2872 2913 2944 2978 2985 2989 2997 3077", "structure_Å": "C1 0.00 0.00 3.03; H2 0.36 -0.87 3.60; H3 0.85 0.39 2.45; H4 -0.33 0.79 3.73; N5 -1.07 -0.36 2.10; C6 -2.12 -1.02 2.50; C7 -2.33 -1.47 3.92; H8 -2.31 -2.57 3.97; H9 -1.56 -1.07 4.59; H10 -3.31 -1.15 4.29; N11 -3.04 -1.41 1.54; C12 -4.24 -2.14 1.99; H13 -4.01 -3.15 2.36; H14 -4.74 -1.59 2.80; H15 -5.51 -2.03 1.41; Al(s) -0.77 -0.02 0.16; Al(s) -2.42 -2.58 -0.07; Ir(s) -3.52 -0.08 -0.20; Ir(s) -5.16 -2.47 -0.15"}}, "run_times": ["a search for a fragment's poses with the learned potential PET-MAD (79 atoms): 581 s on 16 vCPUs (AMD EPYC).", "a search for a step's saddles with the learned potential PET-MAD (79 atoms): 431 s on 16 vCPUs (Intel Xeon).", "rev-vdW-DF2 search for a saddle and its ends in our DFT code, with the learned potential PET-MAD choosing the steps (79 atoms): 905 s on 16 vCPUs (Intel Xeon).", "rev-vdW-DF2 relaxation of a slab in our DFT code (64 atoms): 18 s on 16 vCPUs (AMD EPYC).", "rev-vdW-DF2 single point on a slab in our DFT code, with a search for lower electronic states, 3 runs (64 to 79 atoms): 13 to 322 s each on 16 vCPUs (AMD EPYC, Intel Xeon).", "r²SCAN+rVV10 single point on a slab in our DFT code, with a search for lower electronic states, 2 runs (64 to 79 atoms): 79 to 371 s each on 16 vCPUs (AMD EPYC, Intel Xeon).", "optB88-vdW single point on a slab in our DFT code, with a search for lower electronic states, 2 runs (64 to 79 atoms): 30 to 54 s each on 16 vCPUs (AMD EPYC, Intel Xeon).", "RPBE single point on a slab in our DFT code, with a search for lower electronic states, 2 runs (64 to 79 atoms): 19 to 71 s each on 16 vCPUs (AMD EPYC, Intel Xeon).", "searches for saddles and their ends with a learned potential, and not DFT (79 atoms): 20 s on one shared H100.", "rev-vdW-DF2 force constants of an adsorbate by finite differences in our DFT code, 3 runs (79 atoms): 298 to 1,096 s each on 16 vCPUs (AMD EPYC, Intel Xeon)."]}